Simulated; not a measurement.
{"formula": "TaV2", "space_group": "Fd-3m", "property": "relaxed structure and ground state", "method": {"name": "HSEsol", "program": "dft", "in_general": "The crystal is relaxed with density functional theory in a plane-wave PAW code, using HSEsol, a hybrid of PBEsol with a quarter of exact exchange at short range, with spin. DFT starts from a learned potential's guess (PET-MAD or PET-OMat) where that lies near the starting structure, and from the starting structure too where the guess goes far. A few collinear magnetic orders are tried wherever a moment survives, and the relaxation keeps the starting symmetry unless such an order lowers it. All this is at 0 K, for perfectly ordered crystals, without zero-point energy, spin–orbit coupling, a Hubbard U or long-range dispersion forces. Here r²SCAN relaxes each crystal first and searches its magnetic orders. HSEsol then relaxes it again on a coarser k-mesh, and its energy is corrected to the usual mesh by the change that r²SCAN shows between the two. In HSE06, where we tested it, that leaves an error of about 2 meV per atom in an insulator, and up to 20 in a metal. Where both functionals give a crystal no moments and a gap of over 0.15 eV, and r²SCAN shows that the coarser mesh displaces its structure, that is corrected in the same way.", "caveats": ["HSEsol keeps HSE06's screening length, which HSE06's authors chose partly by its agreement with 13 solids' measured band gaps."]}, "notes": ["HSEsol began from r²SCAN's result, and ran on a coarser k-mesh. Its energy is corrected to the usual mesh by the change that r²SCAN shows between the two, which in a metal leaves it uncertain by 5 to 20 meV per atom."], "structure": {"origin_choice": 2, "cell": {"a": 7.022}, "sites": [["Ta", "8a", 0.125, 0.125, 0.125], ["V", "16d", 0.5, 0.5, 0.5]], "relaxed_in": "HSEsol", "starting_structure": "a measured one from the Crystallography Open Database", "before_relaxation": {"space_group": "Fd-3m", "origin_choice": 2, "cell": {"a": 7.16}, "sites": [["Ta", "8a", 0.125, 0.125, 0.125], ["V", "16d", 0.5, 0.5, 0.5]]}}, "values": {"volume_Å3_per_atom": 14.43, "density_g_per_cm3": 10.85, "formation_energy_eV_per_atom": -0.157, "band_gap_eV": 0.0, "magnetic_order": "ferromagnetic", "net_spin_moment_μB_per_formula_unit": 0.47, "largest_atomic_spin_moment_μB": 0.13}, "measured": ["Measured at an unlisted temperature: a = 7.160 Å (Vestnik Moskovskogo Universiteta, Khimiya 11, 696, 1970; COD 1527465). The relaxed volume is 5.7% smaller."], "notes_on_the_results": {"notes": ["Relaxed TaV₂: space group Fd-3m, 6 atoms in the primitive cell, 14.43 Å³ per atom, 10.85 g/cm³", "Neighbours: Ta has 12 V at 2.91 Å and 4 Ta at 3.04 Å. V has 6 V at 2.48 Å and 6 Ta at 2.91 Å [icosahedron].", "Formation energy: −0.157 eV per atom, from bcc Ta (space group Im-3m) and bcc V (space group Im-3m, ferromagnetic in the lowest state that our search found in HSEsol, unlike the real metal).", "Magnetism: ferromagnetic, with a net moment of 0.47 μB per formula unit (μ₀M = 0.126 T). The moments within atomic spheres, whose radii are about 0.4 of each atom's shortest bond and so grow with it, are V 0.13 μB. r²SCAN gives smaller moments or none. These came from a start with parallel high spins in HSEsol, which ended 3 meV per atom below its run from r²SCAN's state, before any atom moved. Opposed spins of that size weren't tried, so they may lie lower.", "r²SCAN had relaxed the crystal to 14.91 Å³ per atom.", "Band gap (HSEsol): none, so it is a metal."]}, "run_times": {"this_calculation": ["r²SCAN single point, 17 runs: from 4 s (6 atoms, 5×5×5 k-mesh, spin-polarised) to 24 s (12 atoms, 256 k-points, spin-polarised, light settings) on 4 vCPUs, summing to 2.9 min.", "r²SCAN relaxation, 2 runs (6 atoms, 432 k-points, spin-polarised, 2 steps): 6 to 8 s each on 4 vCPUs (Intel Xeon).", "HSEsol single point, 3 runs (6 atoms, 5×5×5 k-mesh): from 29 s to 64 s (spin-polarised) on 16 vCPUs (AMD EPYC), summing to 2.5 min.", "HSEsol relaxation, 2 runs (6 atoms, 5×5×5 k-mesh, 5 steps): 85 s and 4.0 min (spin-polarised) on 16 vCPUs (Intel Xeon).", "Together these used 2.3 vCPU-hours."]}}